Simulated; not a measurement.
{"formula": "TaNi2Te2Se", "space_group": "P2_1/m", "property": "electric field gradients and quadrupole couplings", "method": {"name": "r²SCAN+rVV10", "program": "our DFT code", "known_error": "In our tests on 74 crystals, 83 quadrupole couplings of various elements lay typically 10% from the measured ones, and within 25% four times in five, though small ones can be far off."}, "notes": ["The gradients are for atoms at rest. Vzz is the tensor's principal value of largest size. A coupling is the size of eQVzz/h, for the isotope's tabulated quadrupole moment Q (Stone, IAEA, INDC(NDS)-0833, 2021). A site's number counts its element's sites in the structure's order.", "Spin–orbit coupling is left out, which can move the gradients at and beside Ta and Te. In our tests it moved some heavy elements' by next to nothing, and Bi's in Bi₂Se₃ by over half."], "caution": "Some of these results are doubtful; see the notes after them.", "values": {"sites": {"Ni1": {"Vzz_1e21_V_per_m2": 2.82, "asymmetry": 0.32, "Vzz_axis": "at 86° to its shortest bond (to Ni)", "isotope": "61Ni", "quadrupole_coupling_size_MHz": 11.1, "highest_NQR_line_MHz": 5.62}, "Ni2": {"Vzz_1e21_V_per_m2": -4.55, "asymmetry": 0.64, "Vzz_axis": "towards a neighbouring Te", "isotope": "61Ni", "quadrupole_coupling_size_MHz": 17.8, "highest_NQR_line_MHz": 9.49}, "Ta": {"Vzz_1e21_V_per_m2": -12.9, "asymmetry": 0.06, "isotope": "181Ta", "quadrupole_coupling_size_MHz": 988, "highest_NQR_line_MHz": 212}, "Te1": {"Vzz_1e21_V_per_m2": -21.3, "asymmetry": 0.27}, "Te2": {"Vzz_1e21_V_per_m2": 13.7, "asymmetry": 0.6}, "Se": {"Vzz_1e21_V_per_m2": -16.2, "asymmetry": 0.4}}}, "structure": {"cell": {"a": 7.346, "b": 3.698, "c": 10.045, "beta": 108.1}, "sites": [["Ni", "2e", 0.0448, 0.25, 0.433], ["Ni", "2e", 0.592, 0.25, 0.0879], ["Ta", "2e", 0.2115, 0.25, 0.7065], ["Te", "2e", 0.7126, 0.25, 0.4918], ["Te", "2e", 0.9606, 0.25, 0.1656], ["Se", "2e", 0.5583, 0.25, 0.8441]], "relaxed_in": "r²SCAN+rVV10", "starting_structure": "a calculated one, made by putting other elements into a structure from the Materials Project or the Crystallography Open Database and relaxing it with the learned potential PET-OMat"}, "ground_state": {"method": "r²SCAN+rVV10", "program": "our DFT code", "energy_above_hull_meV_per_atom": 18, "magnetic_order": "none"}, "notes_on_the_results": {"notes": ["By Löwdin's projections, Ni1's d orbitals hold 8.92 electrons, and dxy + dx²−y² − (dxz + dyz)/2 − dz² is +0.07, with z along the axis of Vzz; Ni2's d orbitals hold 8.88 electrons, and dxy + dx²−y² − (dxz + dyz)/2 − dz² is −0.15, with z along the axis of Vzz. These counts move charge from anions to cations, so they compare only between sites with like neighbours, and to about 0.03 electron. A positive imbalance makes Vzz more positive, but uneven p orbitals, which aren't counted, often outweigh it.", "The gradient at Ni1 and Ni2 is less sure than the known error says. In our repeats of gradients over 0.3 × 10²¹ V/m² that passed our other checks, our DFT code's and VASP's sizes differed by over a quarter at 17 of 48 sites of Ni and 12 of 44 of Ir, against 4% of all others.", "At Ta, Te1, Te2 and Se, a coarser mesh of k-points may change the gradient by up to a quarter, or by 0.04 × 10²¹ V/m² where it is small."]}, "run_times": {"this_property": ["Our DFT code, r²SCAN+rVV10 single point with electric field gradients, 2 runs (12 atoms): 30 s (336 k-points) and 60 s (770 k-points) on 16 vCPUs (Intel Xeon).", "Our DFT code, r²SCAN+rVV10 single point (12 atoms, 336 k-points): 42 s on 16 vCPUs (Intel Xeon).", "Together these used 35 vCPU-minutes."]}}